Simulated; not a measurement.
{"formula": "GdNi2O4", "space_group": "Fd-3m", "property": "magnetic ordering temperature, exchange couplings and magnons", "method": {"name": "r²SCAN linear response, with a classical Monte Carlo", "program": "The DFT code and UppASD 6.0.2"}, "notes": ["The spins are turned slightly, with all the electrons free to relax, and the energy is mapped on E = −Σ J e·e over pairs of unit vectors, so a positive J favours parallel spins.", "The response leaves out the U with which the crystal was relaxed.", "The Curie–Weiss temperature is much rougher than an ordering temperature, and can have the wrong sign where couplings compete.", "A coupling's neighbours are the number of such pairs that an atom of its first site has, on average.", "The remaining notes are on the crystal's structure and ground state.", "r²SCAN+U can choose the wrong magnetic order, or give one to a crystal that really has none."], "caution": "Some of these results are doubtful; see the notes after them.", "structure": {"origin_choice": 2, "cell": {"a": 8.724}, "sites": [["Gd", "8a", 0.125, 0.125, 0.125], ["Ni", "16d", 0.5, 0.5, 0.5], ["O", "32e", 0.2673, 0.2673, 0.2673]], "relaxed_in": "r²SCAN+U (U = 2.4 eV on Ni)", "starting_structure": "a calculated one from the Open Quantum Materials Database"}, "values": {"curie_temperature_K": 201, "mean_field_temperature_K": 245, "curie_weiss_temperature_K": 63, "model_keeps_the_order": true, "magnon_bandwidth_meV": 129, "spin_wave_stiffness_meV_Å2": 100, "exchange_stiffness_pJ_per_m": 4.8, "mean_spins_with_what_they_induce_μB": {"Gd": 7.01, "Ni": 1.5}, "chief_couplings": [{"pair": "Ni–Ni", "distance_Å": 3.08, "neighbours": 6, "J_meV": 6.19}, {"pair": "Ni–Ni", "distance_Å": 5.34, "neighbours": 12, "J_meV": -0.69}, {"pair": "Ni–Ni", "distance_Å": 6.17, "neighbours": 6, "J_meV": 4.06}, {"pair": "Ni–Ni", "distance_Å": 6.17, "neighbours": 6, "J_meV": 0.2}, {"pair": "Ni–Ni", "distance_Å": 9.25, "neighbours": 6, "J_meV": 0.38}, {"pair": "Ni–Ni", "distance_Å": 9.25, "neighbours": 12, "J_meV": 0.0}, {"pair": "Gd–Ni", "distance_Å": 3.62, "neighbours": 12, "J_meV": 2.93}, {"pair": "Gd–Ni", "distance_Å": 5.67, "neighbours": 16, "J_meV": -0.12}, {"pair": "Gd–Gd", "distance_Å": 3.78, "neighbours": 4, "J_meV": -0.13}]}, "ground_state": {"method": "r²SCAN+U", "program": "dft", "energy_above_hull_meV_per_atom": 192, "magnetic_order": "ferromagnetic"}, "notes_on_the_results": {"notes": ["An oxide or a halide without a gap is often a false metal, whose couplings can be far from the real crystal's.", "In this calculation it is a metal.", "All of one atom's couplings add up to: Gd +31.4, Ni +71.4 meV. The model fades them out between 12 and 24 Å, and each sum is of the faded ones, though the chief couplings are given whole.", "In the model this order is stable against every small turn, so no spiral, canting or other order lies lower.", "The magnons are from linear spin-wave theory without anisotropy. The higher magnons would be broadened by the electrons' spin flips.", "The response is on a k-mesh of 512 points, with a smearing of 0.1 eV.", "A metal's distant couplings converge slowly. In our test on 142 metals of up to 16 atoms, by the force theorem, a k-mesh 1.5 times as fine, with the couplings faded out by 36 Å, changed the mean-field temperature by a median 1%. It changed those stiffnesses and magnon speeds that we would give as values by a median 3%, and one in ten by over 14%, and it reversed the order's stability against small turns in 9 of the metals.", "The remaining notes are on the crystal's structure and ground state.", "Another structure of this formula, one built by analogy with a form of GdPd₂O₄, in space group P-1, lies 68 meV per atom below the crystal.", "The crystal comes out as a metal with its U, which suits insulators: a U favours moments, and an order of charges or orbitals that would open a gap can be missed."]}, "run_times": {"this_property": ["r²SCAN single point (14 atoms, 5×5×5 k-mesh, spin-polarised, light settings): 19 s on 4 vCPUs (AMD EPYC).", "r²SCAN single point with exchange couplings (14 atoms, 8×8×8 k-mesh, spin-polarised): 8.9 min on 4 vCPUs (Intel Xeon).", "UppASD, classical Heisenberg Monte Carlo temperature scan with the model's ground state and spin waves (6 spins and 6,240 couplings per cell, supercells of some thousands of spins): 4.8 min on 2 vCPUs (AMD EPYC).", "Together these used 47 vCPU-minutes."]}}